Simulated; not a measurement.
{"formula": "RhPd6Pt", "space_group": "P4/mmm", "property": "optical response and colour of a metal", "method": {"name": "r²SCAN", "program": "dft", "known_error": "In our tests on 21 metals, its reflectance near 633 nm missed the measured one by 4 percentage points in the median, but by 19 to 28 in copper, TiN and AuAl₂, and in an earlier test by 38 in VN."}, "notes": ["The spectrum is that of independent particles, without local fields or spin–orbit coupling. The free electrons' damping isn't calculated, but taken as 0.1 eV. The transitions between bands are smeared by 0.1 eV, and their lifetimes, which would smooth peaks and dips, are left out.", "A reflectance is a flat surface's at normal incidence, and the colour is that of its mirror reflection in daylight. They and ε are means over polarisations. The film is free-standing and has that mean ε, and the sunlight is AM1.5G. The sphere is far smaller than the wavelength, and a value for a range is a mean over photon energy.", "These are the figures of the magnetic order that is given, and can change much with that order. The plasma energy and colour can be far off if the moments are false.", "The lowest plasmon is taken as the first energy at which ε₁ rises through zero with an ε₂ under 2, or under 5 if that zero is sharp. The strongest peak of energy loss can lie far higher.", "The remaining notes are on the crystal's structure and ground state.", "The magnetic orders were compared without spin–orbit coupling, which is strong on Rh, and can change which is lowest.", "r²SCAN can give a metal moments that are too large, or that the real one lacks, and can choose the wrong order."], "structure": {"cell": {"a": 3.899, "c": 7.835}, "sites": [["Rh", "1a", 0, 0, 0], ["Pd", "1c", 0.5, 0.5, 0], ["Pd", "1d", 0.5, 0.5, 0.5], ["Pd", "4i", 0, 0.5, 0.2464], ["Pt", "1b", 0, 0, 0.5]], "relaxed_in": "r²SCAN", "starting_structure": "a calculated one from the Alexandria database"}, "values": {"unscreened_plasma_energy_of_free_electrons_eV": 6.06, "least_unscreened_plasma_energy_over_polarisations_eV": 5.69, "polarisation_of_plasmon_and_onset": "none, as they are those of the mean ε", "lowest_plasmon_eV": 7.85, "interband_onset_eV": null, "reflectance_percent": {"450 nm": 69, "550 nm": 73, "633 nm": 75, "650 nm": 75}, "permittivity_at_633_nm": {"ε1": -20, "ε2": 22}, "interband_ε2": {"0.5 eV": 133, "0.75 eV": 63, "1 eV": 45, "1.25 eV": 38, "1.5 eV": 31, "2 eV": 21, "3 eV": 11, "5 eV": 4.5}, "plasmonic_quality_−ε1/ε2_at_633_nm": 0.91, "colour_CIELAB": {"L*": 88, "a*": 1, "b*": 3, "C*": 3}, "sunlight_absorbed_by_an_opaque_piece_percent": 23, "daylight_through_a_10_nm_film_percent": 19, "width_of_hyperbolic_range_eV": 0.0, "absorption_of_a_small_sphere_in_water_um2_per_um3": {"400 to 700 nm": 12, "700 to 1350 nm": 2.5}, "mean_interband_ε2_from_800_to_2500_nm": 54}, "ground_state": {"method": "r²SCAN", "program": "dft", "energy_above_hull_meV_per_atom": 38, "magnetic_order": "ferromagnetic"}, "notes_on_the_results": {"notes": ["The free electrons' plasma energy is 6.06 eV (6.2 across c and 5.7 along c). With the transitions between bands, the lowest plasmon lies at 7.85 eV, where the mean ε₁ rises through zero and ε₂, with the free electrons' part, is 1.8.", "The mean ε₂ of the transitions between bands is already over 1 at 0.3 eV, the lowest energy that is looked at, so no onset is given. A clear window, in which it stays under 1 just above the plasmon, is looked for only where the plasmon lies under 5 eV.", "The absorption of a small sphere of it in water has no strong, clear peak between 0.5 and 5 eV, but rises to 116 μm² per μm³ by 5 eV. The sphere's plasmon needs ε₁ near −3.5 and a small ε₂."]}, "run_times": {"this_property": ["r²SCAN single point with independent-particle optics (8 atoms, 784 k-points, 196-point k-mesh for the optics, 152 bands, k·p interpolation between the k-points, spin-polarised): 2.5 min on 4 vCPUs (AMD EPYC)."]}}